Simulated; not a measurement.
{"formula": "In7GeIrO8", "space_group": "F-43m", "property": "core-level binding energy in X-ray photoemission", "of": {"line": "Ge 3d5/2"}, "method": {"name": "HSE06 without the valence electrons' spin–orbit coupling, with a core electron taken out of one atom in a supercell of 68 atoms, and the valence electrons relaxed (ΔSCF)", "program": "dft", "known_error": "In our tests without moments, this calculation in HSE06 put 15 measured lines of elements past Ti too low by 0.4 to 2.8 eV, so only differences between one element's crystals should be set against measurements."}, "notes": ["The hole leaves the supercell charged. The DFT code adds 0.29 eV for its periodic images, with the electrons' permittivity of 6.9 that it gives in r²SCAN.", "Counted from the valence band's top, an energy tells as much of that top as of the atom's charge, and a spectrum that is counted from the Fermi level would lie higher.", "The energies are the calculation's own, with no measured line to set their scale. In the supercell, the DFT code's search for a lower state of the electrons was off. Satellites, vibrations and surfaces are left out.", "The remaining notes are on the crystal's structure and ground state.", "The gap of an oxide of Zn, Cd, In or tetravalent Sn in r²SCAN is often half the real one."], "structure": {"cell": {"a": 10.162}, "sites": [["In", "4a", 0, 0, 0], ["In", "24g", 0.5007, 0.25, 0.25], ["Ge", "4b", 0.5, 0.5, 0.5], ["Ir", "4c", 0.25, 0.25, 0.25], ["O", "16e", 0.6011, 0.6011, 0.6011], ["O", "16e", 0.8796, 0.8796, 0.8796]], "relaxed_in": "r²SCAN", "starting_structure": "a calculated one from the Materials Project"}, "values": {"binding_energy_from_the_valence_band_top_eV": 29.85, "counted_from": "the valence band's top"}, "ground_state": {"method": "r²SCAN", "program": "dft", "energy_above_hull_meV_per_atom": 0, "magnetic_order": "none"}, "notes_on_the_results": {"notes": ["The same calculation in plain r²SCAN gives 31.00 eV. Part of that difference is the core's own, and alike in all of the element's crystals."]}, "run_times": {"this_property": ["HSE06 single point (17 atoms, 32 k-points): 24 s on 16 vCPUs (AMD EPYC).", "r²SCAN DFPT permittivity and Born charges with their ground state (17 atoms, 5×5×5 k-mesh, 5×5×5 k-mesh for the density and further k-points of its own for the field's response): 56 s on 16 vCPUs (AMD EPYC).", "pydefect, image-charge correction: 2 s on 4 vCPUs (Intel Xeon).", "HSE06 ΔSCF core-level binding energy from a ground state and a spin-polarised core-hole run (68 atoms, 2×2×2 k-mesh): 16 min on 32 vCPUs (AMD EPYC).", "r²SCAN single point (17 atoms, 32 k-points): 7 s on 4 vCPUs (AMD EPYC).", "r²SCAN ΔSCF core-level binding energy from a ground state and a spin-polarised core-hole run (68 atoms, 2×2×2 k-mesh): 48 s on 16 vCPUs (Intel Xeon).", "Together these used 9.1 vCPU-hours."]}}